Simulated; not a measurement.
{"formula": "Li4Ca2MgSi2N6", "space_group": "C2/m", "property": "shifts of the vibrations at Γ with pressure", "method": {"name": "harmonic modes at Γ, from force constants by perturbation theory in r²SCAN, in cells with 2% less and more volume, with the shape and atoms relaxed", "program": "The DFT code, with our own scripts for the modes and their slopes", "known_error": "In our tests on 14 insulators without moments, half of 62 measured slopes, all under 10 cm⁻¹ per GPa, were met within 0.4, and nine in ten within 1.1."}, "notes": ["A Grüneisen parameter is −d ln ν/d ln V, and a slope is that times the frequency over the bulk modulus, both at zero pressure and 0 K.", "In our tests, two codes' Grüneisen parameters differed by up to 0.15 for lines above 170 cm⁻¹, and mostly by up to 0.4 for those from 90 to 150, and none under 90 was compared. For a line near 90 cm⁻¹ that pressure softens fast, they were −5.9 and −4.4.", "Polar modes are taken at their transverse frequencies.", "The cell's angles change too, so the axes' changes needn't add up to the volume's.", "The remaining notes are on the crystal's structure and ground state.", "The gap in r²SCAN is typically 20 to 30% too narrow, by our tests."], "values": {"highest_mode_slope_cm-1_per_GPa": 5.0, "highest_mode_gruneisen_parameter": 0.61, "least_gruneisen_parameter_of_modes_from_50_cm-1": -5.3, "modes": [{"frequency_cm-1": 62, "symmetry": "Bu", "allowed_in": "infrared", "gruneisen_parameter": -5.3, "slope_cm-1_per_GPa": -3.2, "kinetic_energy_and_motion": "Mg 68%"}, {"frequency_cm-1": 180, "symmetry": "Bg", "allowed_in": "Raman", "gruneisen_parameter": 2.68, "slope_cm-1_per_GPa": 4.7, "kinetic_energy_and_motion": "Ca 77%, Li 22%"}, {"frequency_cm-1": 225, "symmetry": "Bu", "allowed_in": "infrared", "gruneisen_parameter": 1.58, "slope_cm-1_per_GPa": 3.4, "kinetic_energy_and_motion": "Ca 59%, Si 16%"}, {"frequency_cm-1": 230, "symmetry": "Au", "allowed_in": "infrared", "gruneisen_parameter": 2.77, "slope_cm-1_per_GPa": 6.2, "kinetic_energy_and_motion": "Ca 47%, Li 44%"}, {"frequency_cm-1": 236, "symmetry": "Ag", "allowed_in": "Raman", "gruneisen_parameter": 1.56, "slope_cm-1_per_GPa": 3.5, "kinetic_energy_and_motion": "Ca 73%, Si 15%"}, {"frequency_cm-1": 242, "symmetry": "Bg", "allowed_in": "Raman", "gruneisen_parameter": 1.25, "slope_cm-1_per_GPa": 2.9, "kinetic_energy_and_motion": "Ca 61%, Si 16%"}, {"frequency_cm-1": 270, "symmetry": "Bu", "allowed_in": "infrared", "gruneisen_parameter": 2.24, "slope_cm-1_per_GPa": 5.8, "kinetic_energy_and_motion": "Li 40%, Ca 29%, Mg 18%"}, {"frequency_cm-1": 271, "symmetry": "Au", "allowed_in": "infrared", "gruneisen_parameter": 2.42, "slope_cm-1_per_GPa": 6.3, "kinetic_energy_and_motion": "Mg 34%, Li 21%, N 20%"}, {"frequency_cm-1": 303, "symmetry": "Bg", "allowed_in": "Raman", "gruneisen_parameter": 0.97, "slope_cm-1_per_GPa": 2.8, "kinetic_energy_and_motion": "N 60%, Ca 20%, Si 17%; turns Si₂N₆ groups"}, {"frequency_cm-1": 318, "symmetry": "Ag", "allowed_in": "Raman", "gruneisen_parameter": 1.43, "slope_cm-1_per_GPa": 4.4, "kinetic_energy_and_motion": "N 50%, Si 26%, Ca 21%; turns Si₂N₆ groups"}, {"frequency_cm-1": 321, "symmetry": "Bu", "allowed_in": "infrared", "gruneisen_parameter": 2.29, "slope_cm-1_per_GPa": 7.1, "kinetic_energy_and_motion": "Li 48%, Ca 24%"}, {"frequency_cm-1": 339, "symmetry": "Bg", "allowed_in": "Raman", "gruneisen_parameter": 2.21, "slope_cm-1_per_GPa": 7.2, "kinetic_energy_and_motion": "N 82%; turns Si₂N₆ groups"}, {"frequency_cm-1": 357, "symmetry": "Au", "allowed_in": "infrared", "gruneisen_parameter": 1.74, "slope_cm-1_per_GPa": 6.0, "kinetic_energy_and_motion": "Mg 49%, N 22%, Li 18%"}, {"frequency_cm-1": 358, "symmetry": "Bg", "allowed_in": "Raman", "gruneisen_parameter": 1.43, "slope_cm-1_per_GPa": 4.9, "kinetic_energy_and_motion": "Li 63%, Ca 22%"}, {"frequency_cm-1": 378, "symmetry": "Bu", "allowed_in": "infrared", "gruneisen_parameter": 1.27, "slope_cm-1_per_GPa": 4.6, "kinetic_energy_and_motion": "Li 68%"}, {"frequency_cm-1": 386, "symmetry": "Au", "allowed_in": "infrared", "gruneisen_parameter": 1.13, "slope_cm-1_per_GPa": 4.2, "kinetic_energy_and_motion": "N 95%; bends Si₂N₆ groups"}, {"frequency_cm-1": 407, "symmetry": "Bg", "allowed_in": "Raman", "gruneisen_parameter": 1.46, "slope_cm-1_per_GPa": 5.7, "kinetic_energy_and_motion": "Li 60%, N 38%"}, {"frequency_cm-1": 419, "symmetry": "Bu", "allowed_in": "infrared", "gruneisen_parameter": 1.26, "slope_cm-1_per_GPa": 5.1, "kinetic_energy_and_motion": "Mg 66%, N 21%; stretches Mg–N"}, {"frequency_cm-1": 421, "symmetry": "Ag", "allowed_in": "Raman", "gruneisen_parameter": 0.74, "slope_cm-1_per_GPa": 3.0, "kinetic_energy_and_motion": "N 38%, Li 36%, Si 23%; bends Si₂N₆ groups"}, {"frequency_cm-1": 422, "symmetry": "Au", "allowed_in": "infrared", "gruneisen_parameter": 1.55, "slope_cm-1_per_GPa": 6.3, "kinetic_energy_and_motion": "N 74%, Li 19%; bends Si₂N₆ groups"}, {"frequency_cm-1": 446, "symmetry": "Bg", "allowed_in": "Raman", "gruneisen_parameter": 0.97, "slope_cm-1_per_GPa": 4.2, "kinetic_energy_and_motion": "N 63%, Li 29%; bends Si₂N₆ groups"}, {"frequency_cm-1": 453, "symmetry": "Ag", "allowed_in": "Raman", "gruneisen_parameter": 1.97, "slope_cm-1_per_GPa": 8.6, "kinetic_energy_and_motion": "Li 74%, N 21%"}, {"frequency_cm-1": 463, "symmetry": "Bu", "allowed_in": "infrared", "gruneisen_parameter": 1.12, "slope_cm-1_per_GPa": 5.0, "kinetic_energy_and_motion": "N 81%; bends Si₂N₆ groups"}, {"frequency_cm-1": 465, "symmetry": "Ag", "allowed_in": "Raman", "gruneisen_parameter": 1.25, "slope_cm-1_per_GPa": 5.6, "kinetic_energy_and_motion": "Li 55%, N 34%"}, {"frequency_cm-1": 472, "symmetry": "Bg", "allowed_in": "Raman", "gruneisen_parameter": 0.92, "slope_cm-1_per_GPa": 4.2, "kinetic_energy_and_motion": "N 48%, Li 37%"}, {"frequency_cm-1": 491, "symmetry": "Au", "allowed_in": "infrared", "gruneisen_parameter": 1.47, "slope_cm-1_per_GPa": 7.0, "kinetic_energy_and_motion": "Li 69%, N 28%"}, {"frequency_cm-1": 496, "symmetry": "Bu", "allowed_in": "infrared", "gruneisen_parameter": 0.72, "slope_cm-1_per_GPa": 3.4, "kinetic_energy_and_motion": "N 65%, Li 20%; bends Si₂N₆ groups"}, {"frequency_cm-1": 514, "symmetry": "Ag", "allowed_in": "Raman", "gruneisen_parameter": 0.86, "slope_cm-1_per_GPa": 4.3, "kinetic_energy_and_motion": "Li 67%, N 17%, Si 16%"}, {"frequency_cm-1": 532, "symmetry": "Bg", "allowed_in": "Raman", "gruneisen_parameter": 1.32, "slope_cm-1_per_GPa": 6.8, "kinetic_energy_and_motion": "Li 69%, N 24%"}, {"frequency_cm-1": 539, "symmetry": "Bu", "allowed_in": "infrared", "gruneisen_parameter": 1.17, "slope_cm-1_per_GPa": 6.1, "kinetic_energy_and_motion": "Li 64%, N 29%"}, {"frequency_cm-1": 557, "symmetry": "Au", "allowed_in": "infrared", "gruneisen_parameter": 0.99, "slope_cm-1_per_GPa": 5.3, "kinetic_energy_and_motion": "Li 96%"}, {"frequency_cm-1": 566, "symmetry": "Ag", "allowed_in": "Raman", "gruneisen_parameter": 0.91, "slope_cm-1_per_GPa": 5.0, "kinetic_energy_and_motion": "Li 51%, Si 32%, N 17%"}, {"frequency_cm-1": 596, "symmetry": "Au", "allowed_in": "infrared", "gruneisen_parameter": 0.53, "slope_cm-1_per_GPa": 3.1, "kinetic_energy_and_motion": "N 57%, Si 24%, Li 18%; bends Si₂N₆ groups"}, {"frequency_cm-1": 601, "symmetry": "Ag", "allowed_in": "Raman", "gruneisen_parameter": 0.45, "slope_cm-1_per_GPa": 2.6, "kinetic_energy_and_motion": "N 64%, Si 34%; bends Si₂N₆ groups"}, {"frequency_cm-1": 636, "symmetry": "Ag", "allowed_in": "Raman", "gruneisen_parameter": 0.54, "slope_cm-1_per_GPa": 3.3, "kinetic_energy_and_motion": "N 90%"}, {"frequency_cm-1": 685, "symmetry": "Bu", "allowed_in": "infrared", "gruneisen_parameter": 0.32, "slope_cm-1_per_GPa": 2.1, "kinetic_energy_and_motion": "N 55%, Si 38%; stretches Si–N"}, {"frequency_cm-1": 736, "symmetry": "Ag", "allowed_in": "Raman", "gruneisen_parameter": 0.55, "slope_cm-1_per_GPa": 3.9, "kinetic_energy_and_motion": "N 91%; stretches Si–N symmetrically"}, {"frequency_cm-1": 737, "symmetry": "Bu", "allowed_in": "infrared", "gruneisen_parameter": 0.62, "slope_cm-1_per_GPa": 4.4, "kinetic_energy_and_motion": "N 55%, Si 41%; stretches Si–N"}, {"frequency_cm-1": 784, "symmetry": "Bu", "allowed_in": "infrared", "gruneisen_parameter": 0.68, "slope_cm-1_per_GPa": 5.1, "kinetic_energy_and_motion": "N 85%; stretches Si–N symmetrically"}, {"frequency_cm-1": 788, "symmetry": "Bg", "allowed_in": "Raman", "gruneisen_parameter": 0.72, "slope_cm-1_per_GPa": 5.5, "kinetic_energy_and_motion": "N 61%, Si 37%; stretches Si–N antisymmetrically"}, {"frequency_cm-1": 812, "symmetry": "Au", "allowed_in": "infrared", "gruneisen_parameter": 0.71, "slope_cm-1_per_GPa": 5.6, "kinetic_energy_and_motion": "N 63%, Si 36%; stretches Si–N antisymmetrically"}, {"frequency_cm-1": 839, "symmetry": "Ag", "allowed_in": "Raman", "gruneisen_parameter": 0.61, "slope_cm-1_per_GPa": 5.0, "kinetic_energy_and_motion": "N 72%, Si 28%; stretches Si–N symmetrically"}], "bulk_modulus_GPa": 104, "percent_change_of_axes_for_1_percent_of_volume": {"a": 0.48, "b": 0.24, "c": 0.31}}, "structure": {"cell": {"a": 5.876, "b": 9.774, "c": 5.597, "beta": 94.88}, "sites": [["Li", "8j", 0.1611, 0.1711, 0.6244], ["Ca", "4g", 0, 0.3221, 0], ["Mg", "2a", 0, 0, 0], ["Si", "4i", 0.3213, 0, 0.3674], ["N", "4i", 0.378, 0, 0.6873], ["N", "8j", 0.1776, 0.1442, 0.2521]], "relaxed_in": "r²SCAN", "starting_structure": "a calculated one from the Materials Project"}, "ground_state": {"method": "r²SCAN", "program": "dft", "energy_above_hull_meV_per_atom": 0, "magnetic_order": "none"}, "notes_on_the_results": {"notes": ["A separate calculation of its harmonic spectrum, by frozen waves, found no imaginary mode at its own wavevectors."]}, "run_times": {"this_property": ["r²SCAN relaxation in a fixed cell, 7 runs (15 atoms, 240 k-points): from 10 s (2 steps) to 18 s (5 steps) on 16 vCPUs (AMD EPYC), summing to 1.7 min.", "r²SCAN DFPT Γ-point phonons with their ground state, 3 runs (15 atoms, 60 k-points): 14 to 23 s each on 16 vCPUs, summing to 55 s.", "Together these used 41 vCPU-minutes."]}}